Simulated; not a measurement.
{"formula": "In2TeO6", "space_group": "P321", "property": "doping limits", "method": {"name": "r²SCAN supercells of the charged native defects, at one k-point, corrected for their size, and set against HSE06's band edges", "program": "VASP 6.6.1, with our DFT code for the band edges and the permittivity, and pydefect 0.10.1 for the correction", "known_error": "Where two crystals' limits differed by 0.75 eV or more, the one with the lower value had reached the higher measured carrier density in 26 of 26 p-type pairs, mostly against three oxides, and 36 of 47 n-type ones, and in wide gaps the limits can be too hopeful by 0.7 eV or more."}, "notes": ["The limits are from vacancies of In, Te and O; the vacancy of a whole TeO₆ ion; interstitial In, Te and O; the antisites O on Te, O on In, Te on O, Te on In, In on O and In on Te. Net charges are in brackets, with any spin. With its electrons paired, each is taken at its usual charges, or, if it has none, at growing charges of both signs, up to one that is too great for it, and beyond 4 only as far as its ions' full charges lead. Unpaired electrons are tried where one of those states has a level for them. A listed state needn't be the defect's stable one anywhere in the gap, and at a high charge may include carriers that the host traps beside it. No molecular ion was calculated as an interstitial. The supercell has 81 atoms, and its images lie 10.2 Å apart. There, at one mean-value k-point, away from Γ, VASP relaxed 160 defect structures with PBEsol, and then, with r²SCAN, each defect's best at each charge that it held. A relaxation stops, often at its first step in the second functional, once it is predicted to gain under 4 meV more in the first or 8 meV in the second, and that gain is counted. One that runs out of steps may have up to 50 meV left. The size correction (after Kumagai and Oba) uses a static permittivity of 11.3 to 11.7 by axis.", "A limit is the Fermi level at which the first of these native defects costs nothing, and says nothing of whether a dopant dissolves or is shallow.", "The remaining notes are on the crystal's structure and ground state.", "The gap of an oxide of Zn, Cd, In or tetravalent Sn in r²SCAN is often half the real one."], "caution": "Some of these results are doubtful; see the notes after them.", "structure": {"cell": {"a": 8.923, "c": 4.845}, "sites": [["In", "3e", 0.3698, 0, 0], ["In", "3f", 0.7065, 0, 0.5], ["Te", "1a", 0, 0, 0], ["Te", "2d", "1/3", "2/3", 0.4913], ["O", "6g", 0.0864, 0.2059, 0.2194], ["O", "6g", 0.1285, 0.5887, 0.2677], ["O", "6g", 0.2206, 0.46, 0.7148]], "relaxed_in": "r²SCAN", "starting_structure": "a calculated one from the Materials Project"}, "values": {"host_band_gap_eV": 3.09, "p_type_limit_above_valence_band_eV": 1.51, "n_type_limit_below_conduction_band_eV": -1.38, "growth_for_these_limits": "the best for each doping"}, "ground_state": {"method": "r²SCAN", "program": "our DFT code", "energy_above_hull_meV_per_atom": 0, "magnetic_order": "none"}, "notes_on_the_results": {"notes": ["Aligned by the mean electrostatic potential, HSE06's valence-band top lies 0.82 eV below r²SCAN's, and its conduction-band bottom 0.24 eV above r²SCAN's, whose gap is 2.03 eV with the supercell's settings. These values leave out spin–orbit coupling, which hardly changes the ground state's gap. The chemical potentials are bounded by the crystal's competing phases, calculated in our DFT code with r²SCAN at 0 K, and by O₂ at 1000 K and 1 bar, with free energies from CODATA and the NIST-JANAF tables. Any lower form of its own formula is ignored.", "p-type limit: 1.51 eV, counted from the valence-band top into the gap. With the Fermi level there, Te on In (3+) costs nothing. This is in the growth that favours p-type doping most, with chemical potentials, counted from the elements at 0 K, of −2.98 eV for In, −1.68 eV for Te and −1.10 eV for O, in equilibrium with O₂ gas at 1000 K and 1 bar and solid In₂O₃ from the Materials Project.", "In that growth, with the Fermi level at the valence-band top, the formation energies, in the order in which the donors would pin it, are −4.53 eV for Te on In (3+), −2.51 eV for Te on In (2+, spin 1/2), −3.19 eV for interstitial In (3+), −2.04 eV for the O vacancy (2+), −4.11 eV for In on O (5+), −0.80 eV for Te on In (+), −2.80 eV for In on O (4+, spin 1/2), −4.00 eV for Te on O (6+), −3.82 eV for interstitial Te (6+), −2.78 eV for Te on O (5+, spin 1/2), −3.34 eV for the TeO₆ vacancy (6+), −2.73 eV for interstitial Te (5+, spin 1/2), −2.14 eV for interstitial Te (4+), −1.20 eV for In on O (3+), −1.76 eV for the TeO₆ vacancy (5+, spin 1/2), −1.31 eV for Te on O (4+), −0.23 eV for interstitial In (2+, spin 1/2), −0.04 eV for the O vacancy (+, spin 1/2), 0.35 eV for Te on O (3+, spin 1/2), 0.67 eV for interstitial Te (3+, spin 1/2), 1.13 eV for In on O (2+, spin 1/2), 2.14 eV for Te on O (2+), 6.50 eV for O on Te (4+, spin 1), 5.93 eV for O on Te (3+, spin 1/2), 2.95 eV for interstitial In (+), 6.56 eV for O on In (2+, spin 1/2), 6.73 eV for O on Te (2+, spin 1), 3.76 eV for In on O (+), 7.23 eV for O on In (+, spin 1) and 8.59 eV for O on Te (+, spin 1/2). Where a defect costs more at a greater charge, by these energies it never takes that charge with the Fermi level in the gap. For a lower form of In on O (5+) there is only a rough estimate from PBEsol, by which it would pin the Fermi level later. Te on In (3+) has 6 O at 1.92 to 1.99 Å, where In had 6 O at 2.11 to 2.21 Å.", "n-type limit: −1.38 eV, counted from the conduction-band bottom into the gap, and so inside the band. Only with the Fermi level there would the In vacancy (3−) and In on Te (3−) cost nothing. This is in the growth that favours n-type doping most, with chemical potentials, counted from the elements at 0 K, of −2.49 eV for In, −0.36 eV for Te and −1.48 eV for O, in equilibrium with solid In₂(TeO₃)₃ from the Materials Project.", "In that growth, with the Fermi level at the conduction-band bottom, the formation energies, in the order in which the acceptors would pin it, are 4.14 eV for the In vacancy (3−), 4.14 eV for In on Te (3−), 3.80 eV for interstitial O (2−), 12.22 eV for the Te vacancy (6−), 11.57 eV for the Te vacancy (5−, spin 1/2), 4.81 eV for In on Te (2−, spin 1/2), 5.11 eV for the In vacancy (2−, spin 1/2), 8.07 eV for O on In (3−), 12.28 eV for O on Te (4−), 7.41 eV for O on In (2−, spin 1/2), 11.91 eV for O on Te (3−, spin 1/2), 4.04 eV for interstitial O (−, spin 1/2), 12.57 eV for O on Te (2−, spin 1), 7.91 eV for O on In (−) and 13.12 eV for O on Te (−, spin 1/2). Where a defect costs more at a greater charge, by these energies it never takes that charge with the Fermi level in the gap. Around the In vacancy (3−), its 6 nearest O (at first 2.11 to 2.21 Å away) move about 0.05 Å outwards.", "HSE06 often falls short in a gap this wide. DD-RSH-CAM, a hybrid whose exact exchange follows the crystal's screening in r²SCAN, puts the band edges 4.4 eV apart, by our DFT code and without spin–orbit coupling. In oxides that is often 0.5 eV or more too wide. With its edges in place of HSE06's, the same defects would give a p-type limit of 2.55 eV and an n-type limit of −1.07 eV. In our tests on four oxides and nitrides, published n-type limits lay within about 0.2 eV of DD-RSH-CAM's, and three p-type ones between the two hybrids'.", "O on In (3+), Te on O (8+) and Te on O (7+) are left out, since each doesn't hold that charge here, and takes electrons from the valence band or from distant atoms. O on Te (6−), O on Te (5−), O on In (5−), O on In (4−), Te on O (2−), Te on O (−), In on O (−), In on Te (5−) and In on Te (4−) are left out, since each doesn't hold that charge here, and gives electrons to the conduction band or to distant atoms. Whether a defect holds a charge was tested only in PBEsol or r²SCAN, so a state that is left out might be held with the Fermi level between r²SCAN's band edge and HSE06's. The n-type limit lies beyond r²SCAN's own band edge, so such a state could pin the Fermi level sooner. A hole or an electron in a wide orbital that is made of a band's own states is taken to move with that band's edge from r²SCAN to HSE06. The formation energies above include that change, which is 0.24 eV for interstitial Te (3+, spin 1/2), 0.47 eV for interstitial In (+) and 0.24 eV for interstitial In (2+, spin 1/2). Far inside a band, a charge state that wasn't calculated can form first. So may one that the defect doesn't hold at the band's edge. Such a limit can therefore be too hopeful, by up to about 1 eV.", "The remaining notes are on the crystal's structure and ground state.", "An estimate puts this formula's other structure higher. It rests on a stored DFT result in our DFT code's r²SCAN+rVV10, shifted by a fit to the scale of our DFT code's r²SCAN. Only the shift depends on a structure that a learned potential relaxed."]}, "run_times": {"this_property": ["Our DFT code, r²SCAN single point (27 atoms, 36 k-points): 20 s on 4 vCPUs (Intel Xeon 6975P-C).", "Our DFT code, HSE06 single point with band energies (27 atoms, 36 k-points, bands at 1 k-point): 66 s on 16 vCPUs (AMD EPYC).", "Our DFT code, r²SCAN single point with band energies (27 atoms, 72 k-points, bands at 4 k-points): 27 s on 4 vCPUs (Intel Xeon 6975P-C).", "Our DFT code, r²SCAN DFPT Γ-point phonons, permittivity and Born charges with their ground state (27 atoms, 45 k-points, further k-points of its own for the field's response): 2.2 min on 16 vCPUs (AMD EPYC).", "pydefect, finite-size charge corrections, 210 runs: 2 to 3 s each on 4 vCPUs, summing to 7.6 min.", "Our DFT code, r²SCAN DFPT permittivity and Born charges with their ground state (27 atoms, 45 k-points, further k-points of its own for the field's response): 1.7 min on 16 vCPUs (AMD EPYC).", "Our DFT code, RPA@r²SCAN dielectric matrix at one q-point with its ground state (27 atoms, 2 k-points, 1,394 empty bands, 150 eV screening cutoff): 32 s on 16 vCPUs (AMD EPYC).", "Our DFT code, DD-RSH-CAM single point (27 atoms, 36 k-points): 76 s on 16 vCPUs (AMD EPYC).", "Our DFT code, DD-RSH-CAM's screened stand-in single point with band energies (27 atoms, 36 k-points, bands at 1 k-point): 93 s on 16 vCPUs (AMD EPYC).", "Its runs, timed or not, include those on the perfect crystal, and any on an element, but not those behind its hull of competing phases."]}}